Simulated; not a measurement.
{"formula": "K2CdHfSe4", "space_group": "P2/m", "property": "band gap", "method": {"name": "HSE06, without phonons or spin–orbit coupling, but for the values that name the coupling", "program": "dft", "known_error": "In our tests on 150 semiconductors to which it gave 1 to 4 eV, HSE06 missed the measured gap by 0.3 eV on average, and was up to about 1 eV too narrow in ionic ones."}, "notes": ["The change that spin–orbit coupling makes to the gap is from HSE06 made self-consistent with it.", "Coordinates of k are in the reciprocal axes of the conventional cell."], "structure": {"cell": {"a": 7.129, "b": 3.984, "c": 7.851, "beta": 108.02}, "sites": [["K", "1a", 0, 0, 0], ["K", "1e", 0.5, 0.5, 0], ["Cd", "1f", 0, 0.5, 0.5], ["Hf", "1g", 0.5, 0, 0.5], ["Se", "2m", 0.2463, 0, 0.6936], ["Se", "2n", 0.2861, 0.5, 0.2962]], "relaxed_in": "r²SCAN+rVV10", "starting_structure": "a calculated one from the Alexandria database"}, "values": {"band_gap_eV": 1.44, "gap_type": "indirect", "valence_top_at": "zone-boundary point k = (0.5, 0, 0)", "conduction_bottom_at": "Γ", "least_direct_gap_eV": 1.55, "least_direct_gap_at": "zone-boundary point k = (0.5, 0, −0.5)", "band_gap_with_spin_orbit_eV": 1.43, "least_direct_gap_with_spin_orbit_eV": 1.55}, "ground_state": {"method": "r²SCAN+rVV10", "program": "dft", "energy_above_hull_meV_per_atom": 17, "band_gap_eV": 1.0, "band_gap_with_spin_orbit_eV": 0.99, "magnetic_order": "none"}, "run_times": {"this_property": ["HSE06 single point with band energies, 2 runs (8 atoms): 21 s (30 k-points, bands at 2 k-points) and 46 s (72 k-points, bands at 7 k-points) on 16 vCPUs (Intel Xeon).", "HSE06+SOC single point with band energies (8 atoms, 30 k-points, bands at 2 k-points): 2.4 min on 16 vCPUs (Intel Xeon).", "Together these used 57 vCPU-minutes."]}}